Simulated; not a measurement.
{"material": "amorphous SiO₂/largely crystalline HfO₂ with an oxide layer of 75% Tb and 25% Mg", "family": "dipole layers between amorphous silica and largely crystalline hafnia", "design": {"dopant": "Tb", "codopant": "Mg", "share": 25}, "added_cations_1e14_per_cm2": {"Mg": 1.81, "Tb": 5.44}, "method": "Learned potentials made this structure. NEP89 quenched the two films, and PET-MAD relaxed them, and then, with every mass set to 25 u, melted the middle of the stack at 5000 K, held it at 3200 K for 4.5 ps, cooled it to 1400 K in 9 ps and then to 100 K, and relaxed it. r²SCAN in our DFT code at 500 eV (PAW, Γ point, dipole correction) then relaxed it for up to 12 steps, towards 0.12 eV/Å. Atoms tagged 0 stayed where the potentials put them, and those tagged 2 moved as one body. The undoped stacks' and crystalline oxides' values were calculated beforehand in our DFT code, with the same PAW files. A threshold shift is the vacuum step of a blank, which is the same stack with a layer of HfO₂, less this stack's. The learned potential is poor for open 4f shells, so it melted Y in place of Tb, and only the DFT relaxation tells the two apart. There Tb is trivalent, with its 4f electrons held in the core, so their levels are left out of the gap.", "check_against_measurements": "This method missed its check: for six elements, differences between mean shifts were 0.32 V off, where 0.25 was allowed and predicting no change gives 0.44. That supports a large change's direction, and not its size. The other quantities are unchecked. No measured shift was compared for Tb.", "limits": "There is no silicon channel, gate metal or fixed charge, and the layer was put at the interface by hand. The potentials have no explicit long-range electrostatics. PET-MAD's energies favour large dipoles more than r²SCAN's do, so it probably exaggerates differences between layers. The slab's free faces can set its gap. The melt's height is fixed by an assumed volume for each oxide, which the added thickness mostly repeats.", "note": "This is one small glass. Its step scatters from glass to glass by 0.6 to 1.2 V, depending on the layer, so only the mean of many is a prediction. A state's shares are as our DFT code divides it among the atoms, and another division would give other shares.", "caution": "Some of these results are doubtful; see the notes after them.", "zero_of_the_shifts": "The blank only adds HfO₂ to HfO₂, which should shift nothing, yet its vacuum step lies 0.26 ± 0.05 V from that of the stack with no layer, for an unknown cause. So the zero of these shifts is unsure by about that much, and those from the blank were mostly more negative than the measured ones.", "threshold_shift_of_all_cells_V": {"mean": -0.389, "standard_error": 0.071, "cells": 128, "mean_from_the_stack_with_no_layer": -0.124}, "r2SCAN": {"vacuum_step_hafnia_less_silica_eV": -0.675, "slab_gap_eV": 4.051, "highest_filled_state_shares": {"O": 0.95, "Si": 0.01, "Hf": 0.02, "Tb": 0.03, "Mg": 0.0}, "lowest_empty_state_shares": {"O": 0.57, "Si": 0.06, "Hf": 0.07, "Tb": 0.15, "Mg": 0.16}, "threshold_shift_V": -1.183, "largest_force_left_eV_per_angstrom": 0.07, "dopants": {"Mg": {"effective_coordination_number": 3.48, "oxygen_bond_angstrom": 1.935, "share_of_its_oxygens_on_Si": 0.29, "share_of_its_oxygens_on_Hf": 0.71}, "Tb": {"effective_coordination_number": 5.48, "oxygen_bond_angstrom": 2.275, "share_of_its_oxygens_on_Si": 0.36, "share_of_its_oxygens_on_Hf": 0.68}}, "Si_O_Si_bridges": 43, "oxygens_on_one_Si": 10, "O_O_bonds": 0}, "structure_from_the_learned_potentials": {"cell_angstrom": [10.5, 10.5, 29.0], "elements": "O O Si O Si O O O O O Si Si O O O O O O O Si O O Si O O O O O Si O O O O Si O Si O Si O O Si O O O Si O O O Si O Si Si Si Si Si O O O O O O O O O Si Si Si Si O Si O Si Hf O O O Hf Hf O O O O O O Hf Hf O O O O O O O O O O O O O O O Hf Hf O O Hf Hf O O Hf Hf O O O Hf O O Hf Hf Hf O Hf O O O O O Hf O O Hf Hf O Hf O O O O Hf Hf O O Hf Hf O O Tb O Mg Tb Tb O Tb O O O O O Tb O Mg Tb O", "tags": "0001001101111000001110110011010100000101011001001011111111001111100000001122122121212221211112212222221121111222212211221121211222112111121211121111111111111111111", "positions_angstrom": [[3.497, 2.172, 6.271], [4.709, 10.22, 8.598], [0.591, 2.062, 8.633], [7.323, 2.511, 9.036], [2.102, 1.363, 6.281], [1.678, 7.81, 5.173], [0.407, 2.806, 10.148], [4.557, 5.025, 12.888], [9.574, 1.588, 8.289], [8.568, 0.943, 10.696], [7.146, 3.969, 9.632], [10.227, 4.283, 10.549], [6.045, 4.104, 10.819], [1.025, 2.388, 5.615], [9.637, 4.157, 6.364], [4.038, 8.484, 5.825], [7.383, 0.137, 8.24], [5.687, 0.768, 6.431], [4.946, 8.485, 10.483], [5.331, 5.367, 11.542], [0.078, 5.798, 9.947], [10.448, 8.305, 8.906], [4.634, 0.992, 9.607], [8.604, 4.301, 10.295], [1.365, 6.654, 7.553], [8.922, 6.267, 7.984], [8.372, 7.431, 10.211], [2.374, 7.826, 9.832], [2.509, 8.99, 5.931], [9.794, 2.175, 12.865], [2.26, 10.498, 5.406], [2.858, 1.388, 13.266], [4.19, 7.248, 8.201], [8.236, 1.189, 9.108], [9.948, 6.637, 5.638], [6.011, 10.142, 7.572], [7.526, 5.428, 5.944], [3.964, 7.429, 9.783], [5.747, 3.474, 6.345], [1.855, 9.773, 12.331], [4.978, 2.168, 6.885], [8.853, 7.212, 12.763], [0.126, 4.511, 12.109], [4.911, 2.234, 8.528], [9.001, 5.64, 6.492], [7.02, 8.98, 11.892], [5.216, 6.1, 6.306], [1.629, 1.094, 7.829], [10.364, 3.617, 13.442], [0.963, 3.523, 7.992], [5.627, 9.639, 11.412], [9.587, 6.924, 9.271], [3.144, 0.281, 12.174], [4.936, 5.018, 14.494], [7.705, 7.521, 11.675], [4.266, 6.03, 10.523], [4.532, 9.96, 12.552], [6.294, 4.099, 14.617], [6.573, 4.87, 8.398], [2.074, 9.091, 7.483], [9.555, 10.239, 12.772], [5.861, 0.556, 10.619], [7.341, 1.306, 13.258], [3.337, 0.907, 10.603], [8.634, 1.027, 12.37], [6.244, 4.941, 6.791], [4.938, 7.596, 6.833], [1.471, 7.997, 8.479], [6.199, 8.6, 7.105], [1.042, 6.544, 5.954], [1.518, 5.007, 5.671], [0.704, 3.779, 6.39], [9.835, 8.884, 19.628], [6.464, 10.294, 18.12], [6.365, 6.424, 22.012], [9.865, 3.9, 21.822], [6.407, 3.649, 19.629], [8.115, 5.308, 22.304], [8.111, 9.187, 23.758], [8.079, 5.062, 20.158], [6.365, 3.899, 21.82], [8.057, 2.517, 19.925], [2.865, 6.423, 22.014], [8.152, 10.33, 20.092], [4.614, 5.309, 22.304], [1.113, 0.061, 22.29], [8.118, 6.748, 23.824], [6.306, 5.129, 18.275], [9.864, 1.18, 22.004], [4.607, 10.264, 20.121], [8.202, 5.757, 16.4], [6.685, 2.422, 17.764], [1.155, 4.671, 20.061], [4.612, 9.188, 23.762], [4.615, 6.748, 23.827], [2.464, 2.451, 18.248], [6.362, 9.151, 21.808], [4.613, 3.934, 23.773], [9.865, 6.426, 22.002], [4.612, 1.492, 23.819], [9.865, 9.154, 21.806], [6.365, 7.898, 23.395], [9.165, 9.279, 16.192], [6.209, 7.635, 17.937], [2.865, 9.149, 21.808], [8.029, 6.326, 18.333], [9.72, 3.769, 19.75], [9.878, 10.221, 18.027], [9.332, 4.371, 14.413], [1.114, 5.308, 22.303], [9.865, 7.896, 23.389], [1.115, 3.935, 23.775], [1.114, 1.492, 23.821], [8.27, 0.66, 16.241], [2.865, 7.897, 23.395], [2.864, 1.175, 22.003], [9.726, 5.121, 18.29], [6.336, 9.014, 19.677], [9.865, 2.642, 23.402], [6.364, 2.641, 23.4], [4.708, 2.56, 19.743], [2.445, 3.161, 16.017], [8.113, 3.934, 23.776], [10.077, 2.272, 18.446], [2.863, 3.899, 21.819], [4.644, 5.058, 20.248], [9.513, 7.809, 17.696], [4.613, 0.059, 22.288], [1.11, 6.747, 23.824], [6.364, 1.176, 22.006], [8.131, 1.096, 18.359], [1.136, 0.893, 18.127], [8.114, 1.492, 23.823], [2.869, 8.926, 19.628], [1.086, 10.402, 20.085], [4.662, 7.773, 20.055], [1.041, 7.802, 19.705], [1.113, 9.187, 23.761], [3.054, 3.745, 19.72], [8.114, 0.062, 22.289], [3.218, 4.978, 18.189], [3.084, 7.54, 18.055], [4.662, 6.374, 18.639], [2.864, 2.641, 23.398], [1.165, 3.146, 14.271], [1.303, 1.315, 16.155], [1.304, 6.153, 18.136], [8.073, 7.794, 19.827], [6.046, 7.941, 16.05], [4.606, 1.11, 18.116], [7.718, 5.994, 14.417], [6.575, 6.376, 11.964], [6.479, 2.018, 15.3], [4.39, 1.945, 16.081], [0.204, 9.169, 14.935], [3.654, 4.546, 15.285], [2.808, 10.223, 18.084], [5.498, 6.499, 14.927], [0.165, 8.506, 12.878], [1.14, 4.551, 16.576], [9.736, 4.537, 16.353], [0.923, 0.863, 14.04], [7.744, 8.279, 15.3]]}, "structure_after_r2SCAN": {"cell_angstrom": [10.5, 10.5, 29.0], "elements": "O O Si O Si O O O O O Si Si O O O O O O O Si O O Si O O O O O Si O O O O Si O Si O Si O O Si O O O Si O O O Si O Si Si Si Si Si O O O O O O O O O Si Si Si Si O Si O Si Hf O O O Hf Hf O O O O O O Hf Hf O O O O O O O O O O O O O O O Hf Hf O O Hf Hf O O Hf Hf O O O Hf O O Hf Hf Hf O Hf O O O O O Hf O O Hf Hf O Hf O O O O Hf Hf O O Hf Hf O O Tb O Mg Tb Tb O Tb O O O O O Tb O Mg Tb O", "tags": "0001001101111000001110110011010100000101011001001011111111001111100000001122122121212221211112212222221121111222212211221121211222112111121211121111111111111111111", "positions_angstrom": [[3.497, 2.172, 6.271], [4.709, 10.22, 8.598], [0.591, 2.062, 8.633], [7.325, 2.507, 9.043], [2.102, 1.363, 6.281], [1.678, 7.81, 5.173], [0.412, 2.806, 10.139], [4.547, 5.061, 12.837], [9.574, 1.588, 8.289], [8.591, 0.863, 10.652], [7.144, 3.966, 9.629], [10.223, 4.281, 10.531], [6.04, 4.088, 10.808], [1.025, 2.388, 5.615], [9.637, 4.157, 6.364], [4.038, 8.484, 5.825], [7.383, 0.137, 8.24], [5.687, 0.768, 6.431], [4.956, 8.482, 10.473], [5.332, 5.374, 11.496], [0.071, 5.809, 9.956], [10.448, 8.305, 8.906], [4.653, 0.993, 9.604], [8.603, 4.308, 10.274], [1.365, 6.654, 7.553], [8.922, 6.267, 7.984], [8.349, 7.46, 10.157], [2.373, 7.828, 9.83], [2.509, 8.99, 5.931], [9.822, 2.056, 12.752], [2.26, 10.498, 5.406], [2.896, 1.374, 13.259], [4.19, 7.248, 8.201], [8.236, 1.189, 9.108], [9.948, 6.637, 5.638], [6.011, 10.142, 7.572], [7.526, 5.428, 5.944], [3.965, 7.435, 9.777], [5.747, 3.474, 6.345], [1.908, 9.768, 12.254], [4.978, 2.168, 6.885], [8.893, 7.158, 12.675], [0.101, 4.467, 12.095], [4.911, 2.234, 8.528], [9.001, 5.64, 6.492], [7.037, 8.97, 11.878], [5.216, 6.1, 6.306], [1.629, 1.094, 7.829], [10.357, 3.485, 13.368], [0.963, 3.523, 7.992], [5.65, 9.634, 11.398], [9.582, 6.931, 9.265], [3.187, 0.288, 12.151], [4.967, 4.99, 14.426], [7.719, 7.517, 11.638], [4.26, 6.021, 10.481], [4.564, 9.957, 12.538], [6.323, 4.069, 14.48], [6.573, 4.87, 8.398], [2.074, 9.091, 7.483], [9.602, 10.108, 12.667], [5.882, 0.55, 10.602], [7.378, 1.184, 13.178], [3.364, 0.933, 10.595], [8.675, 0.899, 12.308], [6.244, 4.941, 6.791], [4.938, 7.596, 6.833], [1.471, 7.997, 8.479], [6.199, 8.6, 7.105], [1.042, 6.544, 5.954], [1.518, 5.007, 5.671], [0.704, 3.779, 6.39], [9.984, 8.721, 19.463], [6.617, 10.107, 17.896], [6.515, 6.242, 21.826], [10.015, 3.719, 21.636], [6.55, 3.486, 19.452], [8.264, 5.127, 22.118], [8.26, 9.006, 23.571], [8.211, 4.892, 19.983], [6.514, 3.718, 21.634], [8.198, 2.354, 19.745], [3.014, 6.241, 21.827], [8.29, 10.172, 19.902], [4.764, 5.128, 22.118], [1.263, -0.121, 22.103], [8.267, 6.567, 23.638], [6.45, 4.962, 18.089], [10.013, 0.998, 21.818], [4.762, 10.092, 19.928], [8.372, 5.648, 16.268], [6.837, 2.269, 17.584], [1.303, 4.503, 19.874], [4.762, 9.007, 23.575], [4.764, 6.566, 23.641], [2.594, 2.276, 18.097], [6.511, 8.97, 21.622], [4.762, 3.753, 23.587], [10.014, 6.244, 21.816], [4.762, 1.311, 23.632], [10.014, 8.973, 21.62], [6.515, 7.716, 23.208], [9.266, 9.127, 16.058], [6.363, 7.475, 17.798], [3.014, 8.968, 21.621], [8.16, 6.176, 18.196], [9.86, 3.605, 19.577], [10.019, 10.066, 17.863], [9.28, 4.152, 14.345], [1.263, 5.127, 22.116], [10.014, 7.715, 23.203], [1.265, 3.753, 23.588], [1.263, 1.31, 23.634], [8.465, 0.54, 16.069], [3.014, 7.716, 23.208], [3.013, 0.994, 21.816], [9.85, 4.965, 18.144], [6.48, 8.844, 19.499], [10.014, 2.46, 23.216], [6.514, 2.46, 23.214], [4.856, 2.4, 19.557], [2.549, 3.0, 15.882], [8.262, 3.753, 23.59], [10.215, 2.116, 18.264], [3.012, 3.717, 21.632], [4.785, 4.895, 20.054], [9.663, 7.659, 17.546], [4.762, -0.122, 22.102], [1.259, 6.566, 23.638], [6.513, 0.994, 21.82], [8.294, 0.946, 18.188], [1.277, 0.716, 17.968], [8.263, 1.311, 23.636], [3.019, 8.745, 19.449], [1.229, 10.241, 19.909], [4.803, 7.592, 19.876], [1.191, 7.649, 19.542], [1.262, 9.006, 23.574], [3.203, 3.586, 19.54], [8.264, -0.119, 22.102], [3.359, 4.801, 17.995], [3.234, 7.383, 17.871], [4.8, 6.204, 18.447], [3.014, 2.46, 23.212], [1.158, 3.031, 14.184], [1.45, 1.146, 16.015], [1.432, 5.989, 17.972], [8.224, 7.635, 19.678], [6.106, 7.956, 15.959], [4.741, 0.936, 17.948], [7.767, 5.912, 14.325], [6.579, 6.379, 11.892], [6.601, 1.991, 15.194], [4.51, 1.849, 15.928], [0.292, 9.008, 14.798], [3.694, 4.462, 15.185], [2.946, 10.048, 17.906], [5.535, 6.449, 14.909], [0.275, 8.376, 12.755], [1.227, 4.365, 16.444], [9.824, 4.336, 16.24], [0.931, 0.746, 13.943], [7.811, 8.17, 15.176]]}, "notes_on_the_results": {"known_limit": "Where our DFT code holds a lanthanide's 4f shell in the core, it uses pslibrary's PAW files with an added f projector. That projector was set by agreement with VASP, so a repeat in VASP isn't wholly independent. "}, "run_times": ["melt and quench of 2 cells with the learned potential PET-MAD, 64 runs (163 atoms): 2,876 to 5,284 s each on 4 vCPUs (AMD EPYC, Intel Xeon).", "r²SCAN relaxation in our DFT code, 128 runs (163 atoms): 132 to 1,214 s each on 16 vCPUs (AMD EPYC, Intel Xeon).", "HSE06 single point in our DFT code, 4 runs (163 atoms): 536 to 1,090 s each on 16 vCPUs (AMD EPYC, Intel Xeon)."]}